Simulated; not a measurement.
{"formula": "PuNbO6", "space_group": "R-3", "property": "orbital make-up of the electronic states", "method": {"name": "r²SCAN+U (U = 1 eV on Pu), with Löwdin's projections of the states", "program": "dft", "known_error": "We haven't tested it with a U on an f shell, and without a U another choice of orbitals often changes a share by 10 to 60% of itself, and typically moves a centre by 0.1 eV, or by 0.3 for an early metal's d and 0.7 for a metal's p."}, "notes": ["The DFT code projects the states on free atoms' orbitals, made orthogonal by Löwdin's method, and our own script averages over energy, so counts and shares are approximate.", "A shell's centre is the mean energy of the middle 80% of its filled states, over all its element's atoms, and its marks are the means around their 10% and 90% points. Its count includes its share of the bonds, so a formally empty shell has one too.", "What a shell has below the lowest energy that is counted, as in the 2s bands of N, O and F, is left out, so its count can be short.", "Energies are from the valence-band top, and states are counted down to −12 eV. A shell may have gaps between its marks, so its centre is a mean and needn't be a level. Weight in a distant band can pull a mark far out, and the centre too.", "The U lowers the filled states of the shell that it acts on and raises the empty ones, so these figures depend on its size.", "In reality the 5f states of Pu are much changed by spin–orbit coupling and by correlation, which are left out, so their figures are only a rough guide.", "The shares of the highest filled and the lowest empty state are means over any states that are degenerate with them. Those within 0.3 eV can differ, since a flatter band nearby can outweigh that state.", "The rest of the states lies in shells that aren't named, such as most elements' outer s, or in no orbital, as between the atoms. Most metals' empty p shells aren't projected on, so their neighbours' counts and shares take in part of that weight.", "The d shell of Pu is wide enough to take in part of the neighbours' states, so its weight in the filled states can be too high.", "The remaining notes are on the crystal's structure and ground state.", "With spin–orbit coupling a gap in r²SCAN+U is usually too narrow, so it needn't be nearer the real one than the gap without.", "r²SCAN+U can choose the wrong magnetic order, or give one to a crystal that really has none."], "caution": "The crystal's structure or ground state is in some doubt; see the notes after the results.", "structure": {"cell": {"a": 5.372, "c": 13.718}, "sites": [["Pu", "3a", 0, 0, 0], ["Nb", "3b", 0, 0, 0.5], ["O", "18f", 0.0015, 0.4144, 0.2496]], "relaxed_in": "r²SCAN+U (U = 1 eV on Pu)", "starting_structure": "a calculated one from the Alexandria database"}, "values": {"filled_shells": {"Pu 6d": {"electrons_per_atom": 1.5, "centre_eV": -3.24, "lower_mark_eV": -4.8, "upper_mark_eV": -1.9}, "Pu 5f": {"electrons_per_atom": 4.6, "centre_eV": -2.02, "lower_mark_eV": -3.6, "upper_mark_eV": -1.0}, "Nb 4d": {"electrons_per_atom": 2.4, "centre_eV": -3.51, "lower_mark_eV": -5.0, "upper_mark_eV": -1.6}, "O 2p": {"electrons_per_atom": 4.5, "centre_eV": -2.16, "lower_mark_eV": -4.3, "upper_mark_eV": -0.4}}, "shares_within_0.3_eV_of_the_valence_band_top_percent": {"O 2p": 92, "Pu 5f": 3, "Nb 4d": 1, "the rest": 4}, "shares_within_0.3_eV_of_the_conduction_band_bottom_percent": {"Pu 5f": 73, "O 2p": 13, "Nb 4d": 11, "the rest": 2}, "shares_of_the_highest_filled_state_percent": {"O 2p": 93, "Pu 5f": 2, "the rest": 4}, "shares_of_the_lowest_empty_state_percent": {"Pu 5f": 77, "Nb 4d": 17, "O 2p": 4, "the rest": 1}}, "ground_state": {"method": "r²SCAN+U", "program": "dft", "energy_above_hull_meV_per_atom": 240, "magnetic_order": "antiferromagnetic"}, "notes_on_the_results": {"notes": ["The remaining notes are on the crystal's structure and ground state.", "The ground state's moments on plutonium are the spins alone, without the orbital moments that spin–orbit coupling brings. The real moments on plutonium, and their order, may be quite different, or they may vanish.", "The electrons with a U may settle in several states, and this is the lowest that a search found in this cell."]}, "run_times": {"this_property": ["r²SCAN+U single point with density of states (16 atoms, 108 k-points, 1,008-point k-mesh for the density of states, spin-polarised): 1.9 min on 16 vCPUs (Intel Xeon)."]}}